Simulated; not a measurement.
{"formula": "CeSc3(BO3)4", "space_group": "R32", "property": "surface energy and band edges", "of": {"face": "(1 1 -2 3)", "terminations": ["O, with 2 O at 0.12 Å, O at 0.20 Å and Ce at 0.33 Å beneath it as cut", "O, with 2 O at 0.09 Å and B at 0.42 Å beneath it as cut"]}, "method": {"name": "r²SCAN+U (U = 1 eV on Ce) on a slab", "program": "dft", "known_error": "We haven't tested such a face's values against measurement."}, "notes": ["The slab was started in the crystal's magnetic order, and no other was tried at the face.", "The surface stress is rough: in our test on one face of a metal, it went from 0.8 to 1.9 N/m with the mesh and the thickness.", "The moments are sizes, for each element's outermost atoms, however deep those lie. Each is within a sphere whose radius is about 0.4 of its atom's shortest bond, so a change in that bond at the face changes the value by that alone.", "The cut breaks 9.5 Sc–O (2.06 to 2.13 Å) and 3.2 Ce–O (2.46 Å) bonds per nm², for the two new faces together.", "The slab's two sides differ, so its energy and stress are their means, and any pair of numbers is in the order of the terminations.", "The slab is bare and stoichiometric. A learned potential (PET-OMat) chose its cut and starting positions, from which r²SCAN+U relaxed it, with its middle held. A reconstruction may have been missed.", "The remaining notes are on the crystal's structure and ground state.", "In our tests on UO₂, CeO₂ and CeF₃, the gap in r²SCAN+U was about 1 to 3 eV too narrow (against the measured gaps in Chen and Kaltsoyannis, J. Phys. Chem. C 126, 11426, 2022; Lukens et al., Chemical Science, 2023; and Itoh et al., Journal of Luminescence, 2009).", "r²SCAN+U can choose the wrong magnetic order, or give one to a crystal that really has none."], "caution": "Some of these results are doubtful; see the notes after them.", "structure": {"cell": {"a": 9.818, "c": 7.959}, "sites": [["Ce", "3a", 0, 0, 0], ["Sc", "9d", 0.4515, 0, 0], ["B", "3b", 0, 0, 0.5], ["B", "9e", 0.5503, 0, 0.5], ["O", "9e", 0.1404, 0, 0.5], ["O", "9e", 0.4101, 0, 0.5], ["O", "18f", 0.0206, 0.8082, 0.1812]], "relaxed_in": "r²SCAN+U (U = 1 eV on Ce)", "starting_structure": "a measured one from the Crystallography Open Database", "slab": {"atoms": 100, "thickness_A": 11.7, "surface_cell": {"a": 6.26, "b": 15.23, "gamma": 84.6}}}, "values": {"mean_surface_energy_J_per_m2": 1.15, "ionisation_energy_eV": null, "electron_affinity_eV": null, "highest_filled_level_of_the_slab_below_the_vacuum_eV": [4.48, 4.22], "mean_tensile_surface_stress_averaged_over_directions_N_per_m": 0.7, "outer_atoms_move_out_from_slab_middle_A": [{"O": 0.01}, {"O": -0.16}], "moment_within_spheres_of_topmost_atoms_μB": [{"Ce": 0.92}, {"Ce": 0.94}], "their_moment_within_spheres_in_the_crystal_μB": [{"Ce": 0.96}, {"Ce": 0.96}]}, "ground_state": {"method": "r²SCAN+U", "program": "dft", "energy_above_hull_meV_per_atom": 0, "magnetic_order": "ferromagnetic", "kind_of_order_is_decided_in_this_method": false}, "notes_on_the_results": {"notes": ["A thicker slab gave no result, so no band edges are given, and its other values are from one thin slab alone. A run needed more time or memory than it was given.", "In the slab, the orbitals that have a U started from the crystal's own filling. The free atoms were slightly shaken. Some or all of the outer Ce ions ended in another filling than the crystal's. The outer ions' other fillings weren't searched, and one may lie lower.", "Another cut of this face, which the learned potential puts about as low or lower, wasn't calculated to the end or failed a check.", "The remaining notes are on the crystal's structure and ground state.", "Learned potentials relaxed some other structures of this formula and put them higher, and DFT didn't calculate them, so one may still be lower.", "The magnetic order is undecided, since the lowest states are too close to rank with confidence."]}, "run_times": {"this_property": ["The learned potential PET-OMat, first guess at the structure, which DFT may not use (20 atoms): 9 s on 4 vCPUs (Intel Xeon).", "The learned potential PET-OMat, screening and relaxations of candidate slabs, 5 runs: from 12 s (at most 96 atoms) to 17 min (at most 200 atoms, 6 faces) on 16 vCPUs (AMD EPYC), summing to 33 min.", "r²SCAN+U single point, 9 runs (spin-polarised, cell with vacuum): from 21 s (40 atoms, 4 k-points) to 18 min (100 atoms, 8 k-points) on 16 vCPUs, summing to 70 min.", "r²SCAN+U single point, 3 runs (20 atoms, spin-polarised): from 2.1 min (80 k-points) to 3.6 min (88 k-points) on 4 vCPUs (Intel Xeon), summing to 8.7 min.", "r²SCAN+U single point, 3 runs (160 atoms, 8 k-points, spin-polarised, cell with vacuum): 23 to 91 min each on 32 vCPUs (Intel Xeon), summing to 3.2 h.", "r²SCAN+U relaxation in a fixed cell, 8 runs (spin-polarised): from 2.8 min (20 atoms, 80 k-points, 5 steps) to 1.7 h (100 atoms, 6 k-points, cell with vacuum, 10 steps) on 16 vCPUs, summing to 3.4 h.", "r²SCAN+U relaxation in a fixed cell, 2 runs (6 k-points, spin-polarised, cell with vacuum, 9 steps): 95 min (160 atoms) and 3.1 h (100 atoms) on 32 vCPUs (Intel Xeon).", "r²SCAN+U single point with band energies (60 atoms, 16 k-points, bands at 20 k-points, spin-polarised, cell with vacuum): 8.4 min on 16 vCPUs (Intel Xeon).", "r²SCAN+U single point with band energies (20 atoms, 54 k-points, bands at 1 k-point, spin-polarised): 69 s on 4 vCPUs (Intel Xeon).", "r²SCAN+U single point with band energies (100 atoms, 12 k-points, bands at 17 k-points, spin-polarised, cell with vacuum): 15 min on 32 vCPUs (Intel Xeon).", "HSE06 single point, 3 runs (spin-polarised): from 2.5 min (20 atoms, 54 k-points) to 2.8 h (60 atoms, 4 k-points, cell with vacuum) on 16 vCPUs (Intel Xeon), summing to 3.2 h.", "r²SCAN+U relaxation in a fixed cell, with its SCF unconverged (100 atoms, 6 k-points, spin-polarised, cell with vacuum): 25 min on 16 vCPUs (AMD EPYC).", "r²SCAN+U relaxation in a fixed cell, with its SCF unconverged, 2 runs (160 atoms, 6 k-points, spin-polarised, cell with vacuum, 8 steps): 1.8 to 2.6 h each on 32 vCPUs (Intel Xeon).", "r²SCAN+U single point with band energies, out of memory (160 atoms, 8 k-points, bands at 17 k-points, spin-polarised, cell with vacuum): 15 min on 32 vCPUs (Intel Xeon).", "r²SCAN+U relaxation in a fixed cell, out of memory (160 atoms, 6 k-points, spin-polarised, cell with vacuum): 11 s on 32 vCPUs (Intel Xeon).", "Together these used 550 vCPU-hours.", "These runs were for 4 cuts of its faces together."]}}